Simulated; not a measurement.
{"formula": "Ni2TiIn", "space_group": "Fm-3m", "property": "relaxed structure and ground state", "method": {"name": "MS2", "program": "VASP 6.6.1", "in_general": "The crystal is relaxed with density functional theory in VASP, a plane-wave PAW code, using MS2, a meta-GGA functional, with spin. DFT starts from a learned potential's guess (PET-MAD or PET-OMat) where that lies near the starting structure, and from the starting structure too where the guess goes far. A few collinear magnetic orders are tried wherever a moment survives, and the relaxation keeps the starting symmetry unless such an order lowers it. All this is at 0 K, for perfectly ordered crystals, without zero-point energy, spin–orbit coupling, a Hubbard U or long-range dispersion forces. VASP gives the energies, forces and stresses, and our own optimiser moves the atoms and the cell, with the stress corrected for the finite cutoff. In our tests, runs on one structure settled in states up to 0.17 eV per atom apart, and volumes were up to 8% too small.", "caveats": ["In our tests on magnetic metals, MS2's runs in VASP on one structure settled in states up to 0.17 eV per atom apart."]}, "structure": {"cell": {"a": 6.045}, "sites": [["Ni", "8c", 0.25, 0.25, 0.25], ["Ti", "4a", 0, 0, 0], ["In", "4b", 0.5, 0.5, 0.5]], "relaxed_in": "MS2", "starting_structure": "a calculated one from the Materials Project", "before_relaxation": {"space_group": "Fm-3m", "cell": {"a": 6.126}, "sites": [["Ni", "8c", 0.25, 0.25, 0.25], ["Ti", "4a", 0, 0, 0], ["In", "4b", 0.5, 0.5, 0.5]]}}, "values": {"volume_Å3_per_atom": 13.81, "density_g_per_cm3": 8.42, "formation_energy_eV_per_atom": -0.334, "band_gap_eV": 0.0, "magnetic_order": "ferromagnetic", "net_spin_moment_μB_per_formula_unit": 0.12, "largest_atomic_spin_moment_μB": 0.04}, "notes_on_the_results": {"notes": ["Relaxed Ni₂TiIn: space group Fm-3m, 4 atoms in the primitive cell, 13.81 Å³ per atom, 8.42 g/cm³", "Neighbours: Ni has 4 Ti at 2.62 Å, 4 In at 2.62 Å and 6 Ni at 3.02 Å. Ti has 8 Ni at 2.62 Å and 6 In at 3.02 Å. In has 8 Ni at 2.62 Å and 6 Ti at 3.02 Å.", "Formation energy: −0.334 eV per atom, from ferromagnetic fcc Ni (space group Fm-3m), hcp Ti (space group P6_3/mmc) and tetragonal In (space group I4/mmm).", "Magnetism: undecided, since the lowest states are too close to rank with confidence. One has a net moment of 0.5 μB per formula unit, and the results here are for another, which is ferromagnetic, with a net moment of 0.12 μB per formula unit (μ₀M = 0.026 T). The moments within atomic spheres, whose radii are about 0.4 of each atom's shortest bond and so grow with it, are Ni 0.04, Ti 0.04 μB. DFT often gives a metal weak moments that the real one lacks, so these may not be real.", "This is the lowest state found from eight collinear starts. With each relaxed and with the full k-points, the best other state, which has no moments, lies 0.1 meV per Ni or Ti atom higher.", "Band gap (MS2): none, so it is a metal. The density of states at the Fermi level, averaged over about 0.1 eV, is 0.85 per eV per atom. Its spin polarisation is 2%, in favour of the majority spin."]}, "run_times": {"this_calculation": ["VASP, MS2 single point, 11 runs (light settings): from 50 s (4 atoms, 432 k-points) to 19 min (8 atoms, 256 k-points, spin-polarised) on 4 vCPUs, summing to 79 min.", "The learned potential PET-OMat, finite-difference Hessian to precondition DFT's relaxation, 5 runs (4 atoms): 7 to 10 s each on 4 vCPUs (AMD EPYC), summing to 44 s.", "VASP, MS2 relaxation, 5 runs (4 atoms): from 5.2 min (2,000 k-points, 3 steps) to 24 min (2,000 k-points, spin-polarised, 3 steps) on 16 vCPUs (AMD EPYC), summing to 83 min.", "VASP, MS2 relaxation, unconverged (4 atoms, 7×7×7 k-mesh, spin-polarised, 26 steps): 45 min on 16 vCPUs (Intel Xeon).", "VASP, MS2 single point with band energies (4 atoms, 2,000 k-points, bands at 72 k-points, spin-polarised): 6.2 min on 16 vCPUs (Intel Xeon).", "Together these used 41 vCPU-hours."]}}